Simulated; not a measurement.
{"formula": "KBa2V2F11", "space_group": "C2/m", "property": "band gap", "method": {"name": "HSE06, without phonons or spin–orbit coupling", "program": "dft", "known_error": "In our tests on 44 magnetic insulators of 3d metals, HSE06 missed the measured gap, mostly an edge of absorption, by 0.7 eV on average, and was usually too wide."}, "notes": ["Excitations within a partly filled d shell can absorb light far below this gap.", "Coordinates of k are in the reciprocal axes of the conventional cell.", "The remaining notes are on the crystal's structure and ground state.", "r²SCAN+U can choose the wrong magnetic order, or give one to a crystal that really has none.", "With a U, an order of the d orbitals can distort a crystal far more than it really does."], "structure": {"cell": {"a": 16.687, "b": 5.813, "c": 5.842, "beta": 108.68}, "sites": [["K", "2a", 0, 0, 0], ["Ba", "4i", 0.2503, 0, 0.7537], ["V", "4i", 0.3779, 0, 0.3672], ["F", "2d", 0, 0.5, 0.5], ["F", "4i", 0.2524, 0, 0.2348], ["F", "8j", 0.1265, 0.2661, 0.8674], ["F", "8j", 0.135, 0.2684, 0.4118]], "relaxed_in": "r²SCAN+U (U = 1 eV on V)", "starting_structure": "a calculated one, made by putting other elements into a structure from the Materials Project or the Crystallography Open Database and relaxing it with the learned potential PET-OMat"}, "values": {"band_gap_eV": 3.64, "gap_type": "indirect, but nearly direct", "valence_top_at": "zone-boundary point k = (0.5, 0.5, −0.5)", "conduction_bottom_at": "Γ", "least_direct_gap_eV": 3.67, "least_direct_gap_at": "zone-boundary point k = (1, 0, 0)", "sizes_of_the_largest_moments_within_atomic_spheres_μB": {"V": 1.52}}, "ground_state": {"method": "r²SCAN+U", "program": "dft", "energy_above_hull_meV_per_atom": 34, "band_gap_eV": 1.81, "magnetic_order": "antiferromagnetic"}, "notes_on_the_results": {"notes": ["The remaining notes are on the crystal's structure and ground state.", "The crystal's relaxation began in space group I4/mmm with 16 atoms in the primitive cell, and didn't keep that symmetry."]}, "run_times": {"this_property": ["HSE06 single point with band energies (16 atoms, 32 k-points, bands at 3 k-points, spin-polarised): 2.1 min on 16 vCPUs (Intel Xeon)."]}}